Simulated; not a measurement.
{"formula": "ZnInGaTe4", "space_group": "I-4", "property": "electronic permittivity and Born charges", "method": {"name": "HSE06 perturbation theory, with the ions held, on the structure from r²SCAN+rVV10", "program": "dft", "known_error": "In our tests of HSE06 on 19 crystals without moments, the electronic permittivity was typically 2% from the measured one, and at worst 35% too low."}, "notes": ["The indices and the reflectance, at normal incidence, hold well below the gap and above the vibrations, and the polarisability is by Clausius and Mossotti's relation. A single permittivity is a mean over directions, and the single index and the reflectance follow from the mean electronic permittivity. The principal indices are listed lowest first, and the birefringence is their spread.", "Tensors have x along a and y in the plane of a and b, and a Born tensor is that of the atom at its site's listed position, with a row for each direction of the field.", "The structure's stability wasn't tested in HSE06.", "The values leave out spin–orbit coupling.", "The remaining notes are on the crystal's structure and ground state.", "The gap in r²SCAN+rVV10 is typically 20 to 30% too narrow, by our tests.", "With spin–orbit coupling a gap in r²SCAN+rVV10 is usually too narrow, so it needn't be nearer the real one than the gap without."], "caution": "Some of these results are doubtful; see the notes after them.", "values": {"electronic_permittivity": 8.5, "refractive_index": 2.92, "principal_refractive_indices": [2.896, 2.926, 2.926], "birefringence": 0.03, "reflectance_below_the_gap": 0.239, "electronic_polarisability_Å3_per_formula_unit": 37.7, "electronic_permittivity_tensor": [[8.56, 0, 0], [0, 8.56, 0], [0, 0, 8.38]], "born_charges_e": [{"site": "Zn", "mean": 2.09, "tensor": [[2.22, -0.44, 0], [0.44, 2.22, 0], [0, 0, 1.83]]}, {"site": "In", "mean": 2.77, "tensor": [[2.57, -0.19, 0], [0.19, 2.57, 0], [0, 0, 3.16]]}, {"site": "Ga", "mean": 2.57, "tensor": [[2.6, 0.66, 0], [-0.66, 2.6, 0], [0, 0, 2.49]]}, {"site": "Te", "mean": -1.86, "tensor": [[-1.98, -0.49, -0.47], [-0.48, -1.72, 0.44], [-0.29, 0.27, -1.87]]}]}, "structure": {"cell": {"a": 6.017, "c": 12.229}, "sites": [["Zn", "2a", 0, 0, 0], ["In", "2c", 0, 0.5, 0.25], ["Ga", "2b", 0, 0, 0.5], ["Te", "8g", 0.2199, 0.2763, 0.6276]], "relaxed_in": "r²SCAN+rVV10", "starting_structure": "a calculated one, made by putting other elements into a structure from the Materials Project or the Crystallography Open Database and relaxing it with the learned potential PET-OMat"}, "ground_state": {"method": "r²SCAN+rVV10", "program": "dft", "energy_above_hull_meV_per_atom": 3, "magnetic_order": "none"}, "notes_on_the_results": {"notes": ["Where the gap without exact exchange is narrow or closed, as it is here, HSE06's electronic permittivity can be far off."]}, "run_times": {"this_property": ["HSE06 single point (7 atoms, 36 k-points): 13 s on 16 vCPUs (AMD EPYC).", "HSE06 DFPT permittivity and Born charges with their ground state (7 atoms, 36 k-points, further k-points of its own for the field's response): 7.4 min on 16 vCPUs (AMD EPYC).", "Together these used 2.0 vCPU-hours."]}}